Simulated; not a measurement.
{"formula": "BaCa6O(PO4)4", "space_group": "R-3m", "property": "surface energy and band edges", "of": {"face": "(1 0 -1 1)", "terminations": ["O, with 2 Ca at 0.72 Å beneath it as cut", "O, with O at 0.18 Å and 2 Ca at 0.72 Å beneath it as cut"]}, "method": {"name": "r²SCAN on a slab", "program": "dft"}, "notes": ["The cut isn't flat, but goes round some atoms.", "The cut breaks 18.0 Ca–O (2.38 to 2.49 Å) and 3.3 Ba–O (2.82 Å) bonds per nm², for the two new faces together.", "The slab's two sides differ, so its energy and stress are their means, and any pair of numbers is in the order of the terminations.", "The slab is bare and stoichiometric. A learned potential (PET-OMat) chose its cut.", "The remaining notes are on the crystal's structure and ground state.", "A measured crystal that otherwise matches it is reported with a distortion to a lower symmetry, which the calculated one lacks.", "The gap in r²SCAN is typically 20 to 30% too narrow, by our tests."], "caution": "Some of these results are doubtful; see the notes after them.", "values": {"mean_surface_energy_J_per_m2": null, "ionisation_energy_eV": null, "electron_affinity_eV": null}, "structure": {"cell": {"a": 7.094, "c": 25.054}, "sites": [["Ba", "3a", 0, 0, 0], ["Ca", "18h", 0.1553, 0.8447, 0.4361], ["P", "6c", 0, 0, 0.1334], ["P", "6c", 0, 0, 0.317], ["O", "3b", 0, 0, 0.5], ["O", "6c", 0, 0, 0.1951], ["O", "6c", 0, 0, 0.3792], ["O", "18h", 0.1174, 0.8826, 0.7048], ["O", "18h", 0.1187, 0.8813, 0.1146]], "relaxed_in": "r²SCAN", "starting_structure": "a measured one from the Crystallography Open Database", "slab": {"atoms": 84, "thickness_A": 17.9, "surface_cell": {"a": 7.09, "b": 9.3, "gamma": 112.4}}}, "ground_state": {"method": "r²SCAN", "program": "dft", "energy_above_hull_meV_per_atom": 0, "magnetic_order": "none"}, "notes_on_the_results": {"notes": ["As cut, the slab has an electric field inside, from a polar cut or from charge that passes between its sides, and it wasn't relaxed. Another termination of this face needn't have one. Such a field tilts a slab's levels, and makes its energy depend on its thickness. So its figures are unreliable, and none is given as a value.", "The remaining notes are on the crystal's structure and ground state.", "The crystal's relaxation began in space group C2/m with 28 atoms in the primitive cell, and ended within 0.03 Å of the higher symmetry of space group R-3m."], "on_the_method": {"known_error": "None applies, since it gives no value."}}, "run_times": {"this_property": ["The learned potential PET-OMat, first guess at the structure, which DFT may not use (28 atoms): 9 s on 4 vCPUs (AMD EPYC).", "The learned potential PET-OMat, screening and relaxations of candidate slabs, 5 runs: from 3.6 min (at most 128 atoms, 1 face) to 27 min (at most 128 atoms, 12 faces) on 16 vCPUs, summing to 55 min.", "r²SCAN relaxation in a fixed cell, 8 runs (cell with vacuum): from 36 s (56 atoms, 6 k-points, 6 steps) to 2.6 min (168 atoms, 4 k-points, 7 steps) on 16 vCPUs (AMD EPYC), summing to 11 min.", "r²SCAN single point, 17 runs: from 15 s (56 atoms, 30 k-points) to 4.1 min (84 atoms, 48 k-points, cell with vacuum) on 16 vCPUs (AMD EPYC), summing to 17 min.", "r²SCAN single point, 4 runs (28 atoms): from 17 s (36 k-points) to 24 s (42 k-points) on 4 vCPUs (AMD EPYC), summing to 86 s.", "r²SCAN single point with band energies, 4 runs (cell with vacuum): from 1.7 min (84 atoms, 9 k-points, bands at 17 k-points) to 6.5 min (168 atoms, 6 k-points, bands at 14 k-points) on 16 vCPUs (AMD EPYC), summing to 14 min.", "r²SCAN single point with band energies, 2 runs (28 atoms, bands at 1 k-point): 10 s (16 k-points) and 11 s (3×3×3 k-mesh) on 4 vCPUs (AMD EPYC).", "HSE06 single point with band energies (28 atoms, 16 k-points, bands at 1 k-point): 27 s on 16 vCPUs (AMD EPYC).", "HSE06 single point, 4 runs (cell with vacuum): from 59 s (56 atoms, 4 k-points) to 2.5 min (84 atoms, 4 k-points) on 16 vCPUs (AMD EPYC), summing to 7.6 min.", "Together these used 28 vCPU-hours.", "These runs were for 5 cuts of its faces together."]}}